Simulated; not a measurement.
{"formula": "La5RuPb3", "space_group": "P6_3/mcm", "property": "surface energy and work function", "of": {"face": "(0 0 0 1)", "termination": "half a plane of La2Ru, with La3Pb3 at 1.79 Å beneath it as cut"}, "method": {"name": "r²SCAN on a slab", "program": "dft"}, "notes": ["The cut leaves half of one plane on each side, and a face that ends in a whole plane can have very different values.", "The cut breaks 14.7 La–Pb (3.44 to 3.99 Å), 6.1 La–La (3.58 to 4.24 Å) and 3.7 La–Ru (2.86 Å) bonds per nm², for the two new faces together.", "The slab is bare and stoichiometric. A learned potential (PET-OMat) chose its cut and starting positions, from which r²SCAN relaxed it, with its middle held.", "The values leave out spin–orbit coupling."], "caution": "Some of these results are doubtful; see the notes after them.", "structure": {"cell": {"a": 9.715, "c": 7.17}, "sites": [["La", "4d", "1/3", "2/3", 0], ["La", "6g", 0.2296, 0, 0.25], ["Ru", "2b", 0, 0, 0], ["Pb", "6g", 0.5894, 0, 0.25]], "relaxed_in": "r²SCAN", "starting_structure": "a calculated one from the Materials Project", "slab": {"atoms": 72, "thickness_A": 14.3, "surface_cell": {"a": 9.72, "b": 16.83, "gamma": 90.0}}}, "values": {"surface_energy_J_per_m2": null, "work_function_eV": null}, "ground_state": {"method": "r²SCAN", "program": "dft", "energy_above_hull_meV_per_atom": 52, "magnetic_order": "none"}, "notes_on_the_results": {"notes": ["More than 3.5 Å below the face, neighbouring atoms move 0.5 Å against each other as the slab relaxes, so it may no longer be a piece of this crystal. So its figures are unreliable, and none is given as a value."], "on_the_method": {"known_error": "None applies, since it gives no value."}}, "run_times": {"this_property": ["The learned potential PET-OMat, first guess at the structure, which DFT may not use (18 atoms): 14 s on 4 vCPUs (AMD EPYC).", "The learned potential PET-OMat, screening and relaxations of candidate slabs, 3 runs (at most 112 atoms): from 52 s (1 face) to 7.6 min (12 faces) on 16 vCPUs, summing to 9.9 min.", "r²SCAN relaxation in a fixed cell, 4 runs (cell with vacuum): from 57 s (36 atoms, 16 k-points, 8 steps) to 2.9 min (72 atoms, 12 k-points, 8 steps) on 16 vCPUs, summing to 6.9 min.", "r²SCAN single point, 8 runs: from 16 s (18 atoms, 360 k-points) to 6.3 min (72 atoms, 24 k-points, cell with vacuum) on 16 vCPUs, summing to 14 min.", "Together these used 8.3 vCPU-hours.", "These runs were for 4 cuts of its faces together."]}}